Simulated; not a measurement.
{"material": "ZrO2 with Ti on 6.25% of the cation sites, as a (111) film at +3% biaxial strain", "series": ["Fluorite oxides with 2 Ti on cation sites, in a cell of 32 formula units, as a (111) film at +3% strain: the host changes", "ZrO2 with 2 X on cation sites, in a cell of 32 formula units, as a (111) film at +3% strain: the element X changes", "ZrO2 with 2 Ti on cation sites, in a cell of 32 formula units, as a (111) film: the strain changes"], "method": "Plane-wave PAW DFT in our DFT code, with static nuclei, in a neutral periodic cell of 32 formula units, Zr30Ti2O64. Structures were searched with the learned potential PET-MAD, which also proposed the steps, and relaxed on r²SCAN+rVV10's forces at the k-point (¼, ¼, ¼). Values in r²SCAN, PBEsol and LDA are each relaxed again in that functional, on its own lattice, and HSE06's are single points on the r²SCAN+rVV10 structures. Energies, gaps and charges are taken on four k-points that include Γ, after a search for lower electronic states, which also tries spin in the main method, and in the others if the gap is narrow. A gap is between the last filled and the first empty level there, a defect's included. The smooth cutoff is centred at 570 eV, or 510 eV in HSE06. The film is a bulk cell with no surfaces, whose plane is held at this strain from the same composition's stress-free polar phase (positive is tensile). It can stretch and shear out of that plane. The polar phase's long axis is a, its polar and spacer layers alternate along b, and its polar axis is c. Space groups are those of the pure oxides. The starting state was tested for a plateau by relaxing its atoms further, towards 0.001 eV/Å, and then its cell if they moved, and any fall of over 0.5 meV per formula unit was kept. The reversed states and any minimum on a route weren't tested so. The cations are in one fixed quasi-random arrangement. Coordinations are Hoppe's effective ones, with their weighted bond lengths. The dopants' and vacancies' sites aren't searched again in the reversed state, so it can differ in energy. Uniform reversal is a climbing elastic band on which the rows of anions along c are held in step, as is the ions' net shift along a and b. The atoms are otherwise free. A barrier is its top over the starting state. That top wasn't tested for a second unstable direction, so a lower way may lie beside it. The polarisation is half the charge that a reversal moves along c, by Berry phases. Those phases, and the images' and the reversed state's energies, are at (¼, ¼, ¼). The steepest slope is the field along c at which the band's own path would run downhill throughout. Nothing is relaxed in a field, so it only estimates the intrinsic coercive field. Real films switch by nuclei and moving walls, at lower fields. The free path holds no atoms, and its barrier depends on the cell's size. It was searched with PET-MAD, on which its way between the saddles rests. The other methods have only the saddle that is highest in the main one.", "known_errors": ["The checks against measurements give mean differences, for r²SCAN+rVV10 unless another method is named. Our marks were set beforehand. A value's is in brackets, and changes between compositions or stresses have to be within 50% of their size, with 80% going the right way.", "The polarisation by the tetragonal route, against spontaneous ones inferred from Y-doped HfO2 films: 12% off on 3 values (mark 20%). This met our marks.", "That polarisation, against √3 times the remanent one of (111) HfO2 films with Ce, Y or Zr: 2.1 times as large on 5 values (mark 20%); the changes are 46% off; 2 of 2 go the right way. This missed our marks. A remanent value counts only the part of a film that is polar and switches.", "The steepest slope of a uniform reversal's energy against its polarisation, on the route where it's least, against the coercive fields along c of (111) HfO2 films with Ce, Y or Zr: 7.7 times as large on 5 values (mark 50%). This missed our marks. Films switch by nuclei and moving walls.", "Barriers have no measured values. Other dopants weren't checked, nor the effects of vacancies or strain.", "VASP's r²SCAN+rVV10 differs by 4% on 22 barriers (of 74 meV per formula unit on average).", "In undoped crystals, on 24 barriers (of 106 meV per formula unit on average), the differences from the RPA are 5% for r²SCAN+rVV10, 7% for r²SCAN, 5% for PBEsol, 9% for LDA and 12% for HSE06.", "The free path is searched twice, the second time harder, and the lower sound one is kept. ", "Our DFT code warns that the Berry phases' mesh is coarse, but 2×2×4 k-points changed 15 polarisations by 0.3% at most.", "Another quasi-random arrangement of the dopants changed 48 uniform barriers by 11% on average, and 37 meV per formula unit at most."], "doubts": ["Some of these results are doubtful; see the notes after them."], "starting_state": {"r²SCAN+rVV10": {"a_b_c_A": [5.349, 5.102, 5.106], "angles_deg": [92.3, 92.1, 91.8], "volume_per_cation_site_A3": 34.76, "by_element": {"Ti": {"coordination": 5.4, "bond_A": 1.97, "bader_charge_e": 2.36}, "Zr": {"coordination": 6.3, "bond_A": 2.14, "bader_charge_e": 2.69}, "O": {"coordination": 3.1, "bond_A": 2.128, "bader_charge_e": -1.33}}, "mean_anion_shifts_from_fluorite_A": {"tetragonal_along_a": 0.392, "polar_along_c": 0.198, "antipolar_along_c": 0.232}, "mean_stress_in_the_plane_GPa": 6.1}, "gap_eV": {"r²SCAN+rVV10": 3.5, "HSE06": 4.76}}, "uniform_reversal": {"by the tetragonal structure": {"motion": "The threefold oxygens go back through their fluorite sites, and the same layers end polar.", "barrier_meV_per_formula_unit": {"r²SCAN+rVV10": 21.7, "HSE06": 22.3}, "polarisation_uC_per_cm2": {"r²SCAN+rVV10": 38.0, "LDA": 44.1}, "steepest_slope_as_a_field_there_and_back_MV_per_cm": {"r²SCAN+rVV10": [6.9, 3.4], "LDA": [5.9, 4.4]}, "reversed_state's_energy_meV_per_formula_unit": {"r²SCAN+rVV10": 12.7, "LDA": 9.8}, "r²SCAN+rVV10": {"band": "It began as a straight one by the undistorted tetragonal structure, since a band by way of the relaxed tetragonal minimum was higher.", "polarisation_normal_to_the_film_uC_per_cm2": 21.5, "anions'_mean_travel_against_the_cations_A": 0.425, "effective_charge_of_an_anion_over_that_travel_e": -1.94, "images": {"charge_switched_uC_per_cm2": [0.0, 5.9, 12.7, 20.6, 28.6, 35.3, 37.9, 42.6, 48.6, 55.0, 63.2, 70.0, 76.0], "energy_meV_per_formula_unit": [0.0, 2.6, 7.1, 8.5, 6.2, 4.6, 8.5, 14.4, 20.0, 21.8, 20.0, 12.7], "largest_force_left_eV_per_A": 0.03}}, "top": {"r²SCAN+rVV10": {"a_b_c_A": [5.295, 5.132, 5.104], "angles_deg": [92.0, 92.7, 92.1], "volume_per_cation_site_A3": 34.59, "by_element": {"Ti": {"coordination": 4.9, "bond_A": 1.952, "bader_charge_e": 2.35}, "Zr": {"coordination": 6.1, "bond_A": 2.131, "bader_charge_e": 2.69}, "O": {"coordination": 3.0, "bond_A": 2.117, "bader_charge_e": -1.33}}, "mean_anion_shifts_from_fluorite_A": {"tetragonal_along_a": 0.356, "polar_along_c": -0.106, "antipolar_along_c": -0.116}, "mean_stress_in_the_plane_GPa": 4.4}, "gap_eV": {"r²SCAN+rVV10": 3.43, "HSE06": 4.71}}}, "with the layers changing roles": {"motion": "The spacer layers turn polar as the polar ones turn into spacers. Halfway is the Pbcn structure, or the tetragonal one where the antipolar shift vanishes.", "barrier_meV_per_formula_unit": {"r²SCAN+rVV10": 43.8, "HSE06": 11.5}, "HSE06_along_the_band": {"about": "The r²SCAN+rVV10 top is image 6, where the start is 0. HSE06 was run on each inner image whose r²SCAN+rVV10 energy over the start is positive and exceeds 80% of HSE06's at that top, and its highest counts as its top. Its own path wasn't relaxed.", "energy_by_image_meV_per_formula_unit": {"1": 0.0, "2": 5.8, "3": 10.5, "4": 11.1, "5": 7.9, "6": 4.4, "7": 8.4, "8": 11.5, "9": 10.7, "10": 5.6, "11": -0.1}}, "another_way": "In r²SCAN+rVV10 this band keeps an antipolar shift halfway, as the Pbcn structure does. A second band to the same state, begun by the tetragonal structure, has a barrier of 6.7 meV per formula unit. So this route's other values aren't for the lowest way to that state. It's also under the other routes' barriers to reversal.", "polarisation_uC_per_cm2": {"r²SCAN+rVV10": 35.2, "LDA": 41.7}, "steepest_slope_as_a_field_there_and_back_MV_per_cm": {"r²SCAN+rVV10": [9.9, 9.7]}, "reversed_state's_energy_meV_per_formula_unit": {"r²SCAN+rVV10": 0.0, "LDA": 0.0}, "no_field": "In LDA the band takes another way, or is too irregular for one.", "antipolar_shift_near_halfway_A": {"r²SCAN+rVV10": 0.31, "LDA": 0.05}, "r²SCAN+rVV10": {"polarisation_normal_to_the_film_uC_per_cm2": 19.9, "anions'_mean_travel_against_the_cations_A": 0.395, "effective_charge_of_an_anion_over_that_travel_e": -1.93, "images": {"charge_switched_uC_per_cm2": [0.0, 6.5, 13.0, 19.5, 25.5, 30.8, 35.5, 39.5, 44.6, 50.5, 57.0, 63.7, 70.4], "energy_meV_per_formula_unit": [0.0, 5.1, 17.9, 31.0, 39.5, 43.0, 43.9, 42.9, 39.2, 30.7, 17.7, 5.0, 0.0], "largest_force_left_eV_per_A": 0.03}}, "top": {"r²SCAN+rVV10": {"a_b_c_A": [5.541, 5.045, 5.175], "angles_deg": [92.2, 89.2, 90.2], "volume_per_cation_site_A3": 36.14, "by_element": {"Ti": {"coordination": 5.5, "bond_A": 1.964, "bader_charge_e": 2.37}, "Zr": {"coordination": 5.7, "bond_A": 2.102, "bader_charge_e": 2.7}, "O": {"coordination": 2.8, "bond_A": 2.09, "bader_charge_e": -1.34}}, "mean_anion_shifts_from_fluorite_A": {"tetragonal_along_a": 0.5, "polar_along_c": -0.002, "antipolar_along_c": 0.306}, "mean_stress_in_the_plane_GPa": 3.2}, "gap_eV": {"r²SCAN+rVV10": 3.85, "HSE06": 5.14}}}, "across the cation planes": {"motion": "The threefold oxygens go on through a plane of cations, by the Pbcm structure. That moves charge the opposite way to the other two routes.", "barrier_meV_per_formula_unit": {"r²SCAN+rVV10": 168.4, "LDA": 161.1, "HSE06": 207.2}, "polarisation_uC_per_cm2": {"r²SCAN+rVV10": 80.2, "LDA": 76.6}, "steepest_slope_as_a_field_there_and_back_MV_per_cm": {"r²SCAN+rVV10": [13.5, 14.5], "LDA": [15.1, 16.5]}, "reversed_state's_energy_meV_per_formula_unit": {"r²SCAN+rVV10": 9.0, "LDA": 6.5}, "r²SCAN+rVV10": {"polarisation_normal_to_the_film_uC_per_cm2": 45.2, "anions'_mean_travel_against_the_cations_A": 0.858, "effective_charge_of_an_anion_over_that_travel_e": -2.03, "images": {"charge_switched_uC_per_cm2": [0.0, 9.8, 23.5, 39.9, 60.2, 83.0, 103.0, 121.2, 137.0, 150.1, 160.3], "energy_meV_per_formula_unit": [0.0, 7.5, 39.8, 86.5, 140.8, 167.8, 147.4, 99.8, 50.2, 17.5, 9.0], "largest_force_left_eV_per_A": 0.04}}, "top": {"r²SCAN+rVV10": {"a_b_c_A": [5.355, 5.043, 5.087], "angles_deg": [93.2, 92.2, 92.4], "volume_per_cation_site_A3": 34.23, "by_element": {"Ti": {"coordination": 5.1, "bond_A": 1.977, "bader_charge_e": 2.33}, "Zr": {"coordination": 6.0, "bond_A": 2.142, "bader_charge_e": 2.67}, "O": {"coordination": 3.0, "bond_A": 2.117, "bader_charge_e": -1.33}}, "mean_anion_shifts_from_fluorite_A": {"tetragonal_along_a": 0.348, "polar_along_c": 0.638, "antipolar_along_c": 0.639}, "mean_stress_in_the_plane_GPa": 10.7}, "gap_eV": {"r²SCAN+rVV10": 3.39, "HSE06": 4.58}}}}, "easiest_uniform_route": {"r²SCAN+rVV10": "with the layers changing roles", "note": "r²SCAN+rVV10 counts the second band with the layers changing roles. The other methods have only the first bands."}, "lowest_free_path_found": {"search": "PET-MAD relaxed 14 paths, towards 3 reversed states. The one that was kept, by its r²SCAN+rVV10 top, began as the route with the layers changing roles, taken as a moving front. It has 2 high summits in PET-MAD, of which r²SCAN+rVV10 refined 1. No path began from the second, lower band with the layers changing roles, which might have led to a lower one.", "barrier_meV_per_formula_unit": {"r²SCAN+rVV10": 1.3, "LDA": 0.7}, "r²SCAN+rVV10": {"barrier_eV_per_cell": 0.04, "barrier_over_the_lowest_uniform_one": 0.19, "rows_of_oxygen_at_the_top": {"under a fifth of the way": 0, "on their way": 6, "over four fifths of the way": 10}}, "top": {"r²SCAN+rVV10": {"a_b_c_A": [5.309, 5.11, 5.107], "angles_deg": [92.2, 92.5, 92.2], "volume_per_cation_site_A3": 34.55, "by_element": {"Ti": {"coordination": 4.9, "bond_A": 1.937, "bader_charge_e": 2.35}, "Zr": {"coordination": 6.2, "bond_A": 2.132, "bader_charge_e": 2.69}, "O": {"coordination": 3.0, "bond_A": 2.117, "bader_charge_e": -1.33}}, "mean_anion_shifts_from_fluorite_A": {"tetragonal_along_a": 0.367, "polar_along_c": -0.131, "antipolar_along_c": 0.152}, "mean_stress_in_the_plane_GPa": 3.7}, "gap_eV": {"r²SCAN+rVV10": 3.71, "HSE06": 4.98}}}, "changes": {"from": "ZrO2 with Ti on 6.25% of the cation sites, as a (111) film at 0% biaxial strain", "the barrier to uniform reversal by the tetragonal structure, in meV per formula unit": {"r²SCAN+rVV10": -15.3, "HSE06": -12.1, "methods_agree_on_the_sign": "yes among these, but the polar phase isn't kept in r²SCAN and PBEsol"}, "the barrier to uniform reversal with the layers changing roles, in meV per formula unit": "Not compared, as the two cases' bands pass by different structures halfway.", "the barrier to uniform reversal across the cation planes, in meV per formula unit": {"r²SCAN+rVV10": 47.4, "LDA": 39.1, "HSE06": 53.8, "methods_agree_on_the_sign": "yes among these, but the polar phase isn't kept in r²SCAN and PBEsol"}, "the barrier on the lowest free path found, in meV per formula unit": {"r²SCAN+rVV10": -28.9, "LDA": -31.6, "methods_agree_on_the_sign": "yes among these, but the polar phase isn't kept in r²SCAN and PBEsol"}, "the polarisation that reverses by the tetragonal structure, in μC/cm²": {"r²SCAN+rVV10": -14.8, "LDA": -12.8, "methods_agree_on_the_sign": "yes among these, but the polar phase isn't kept in r²SCAN and PBEsol"}, "the polarisation that reverses across the cation planes, in μC/cm²": {"r²SCAN+rVV10": 11.9, "LDA": 10.0, "methods_agree_on_the_sign": "yes among these, but the polar phase isn't kept in r²SCAN and PBEsol"}}, "r²SCAN+rVV10_structure_at_the_top_by_the_tetragonal_structure": {"cell_A": [[10.587, -0.126, -0.235], [-0.257, 10.257, -0.235], [-0.257, -0.126, 10.204]], "fractional_positions": {"Ti": "0.0041 0.9970 0.0338; 0.2645 0.4824 0.2667", "Zr": "0.9916 0.0088 0.5290; 0.0030 0.2510 0.2678; 0.0084 0.2449 0.7802; 0.0000 0.4975 0.0288; 0.9875 0.5101 0.5304; 0.0032 0.7559 0.2724; 0.0136 0.7515 0.7821; 0.2596 0.9888 0.2624; 0.2534 0.9897 0.7643; 0.2402 0.2329 0.0244; 0.2379 0.2394 0.5189; 0.2512 0.4917 0.7647; 0.2475 0.7266 0.0259; 0.2372 0.7363 0.5165; 0.4928 0.0095 0.0211; 0.4873 0.0077 0.5242; 0.5124 0.2552 0.2678; 0.5085 0.2541 0.7673; 0.4949 0.5075 0.0207; 0.4874 0.5085 0.5206; 0.5141 0.7598 0.2627; 0.5117 0.7502 0.7689; 0.7611 0.9938 0.2575; 0.7550 0.0018 0.7630; 0.7411 0.2410 0.0125; 0.7377 0.2420 0.5175; 0.7598 0.4942 0.2604; 0.7575 0.5025 0.7648; 0.7471 0.7411 0.0173; 0.7367 0.7440 0.5195", "O": "0.1476 0.1069 0.1473; 0.0878 0.1313 0.4018; 0.1440 0.1218 0.6508; 0.0901 0.1084 0.9063; 0.0865 0.3450 0.1140; 0.1711 0.3672 0.3621; 0.0863 0.3674 0.6288; 0.1692 0.3515 0.8744; 0.1574 0.6002 0.1556; 0.0785 0.6370 0.4093; 0.1444 0.6214 0.6515; 0.1010 0.6130 0.9022; 0.0949 0.8602 0.1206; 0.1643 0.8643 0.3744; 0.0881 0.8702 0.6347; 0.1796 0.8476 0.8747; 0.3957 0.1320 0.1443; 0.3394 0.1228 0.3967; 0.3908 0.1363 0.6429; 0.3441 0.1245 0.8967; 0.3393 0.3880 0.1275; 0.4145 0.3850 0.3701; 0.3357 0.3910 0.6198; 0.4150 0.3871 0.8721; 0.4025 0.6339 0.1397; 0.3276 0.6105 0.3904; 0.3928 0.6385 0.6377; 0.3510 0.6270 0.8919; 0.3506 0.8809 0.1244; 0.4140 0.8805 0.3753; 0.3359 0.8904 0.6183; 0.4239 0.8906 0.8682; 0.6499 0.1238 0.1448; 0.5878 0.1261 0.3978; 0.6430 0.1210 0.6456; 0.5949 0.1209 0.8933; 0.5937 0.3695 0.1236; 0.6676 0.3652 0.3726; 0.5840 0.3652 0.6215; 0.6679 0.3637 0.8720; 0.6515 0.6228 0.1449; 0.5825 0.6302 0.3969; 0.6435 0.6203 0.6446; 0.6005 0.6186 0.8931; 0.6017 0.8732 0.1235; 0.6685 0.8670 0.3735; 0.5881 0.8678 0.6261; 0.6766 0.8593 0.8717; 0.9045 0.1117 0.1379; 0.8409 0.1365 0.3875; 0.8923 0.1385 0.6416; 0.8454 0.1427 0.8851; 0.8471 0.3729 0.1281; 0.9203 0.3948 0.3706; 0.8320 0.3963 0.6166; 0.9176 0.3946 0.8683; 0.9016 0.6195 0.1482; 0.8354 0.6322 0.3948; 0.8930 0.6399 0.6487; 0.8548 0.6365 0.8953; 0.8542 0.8725 0.1306; 0.9157 0.8947 0.3738; 0.8382 0.8938 0.6223; 0.9297 0.8998 0.8852"}}, "notes_on_the_results": {"doubts": ["The cell that is listed as the polar phase is strongly distorted, and lies 27% of the way to the tetragonal phase. The other energies count from it.", "In r²SCAN, the polar phase distorted past our own limits for counting it as that phase, or changed its variant. It ended 0.33 Å rms from the pure polar phase, with 8 atoms over 0.7 Å from its sites, and 42% of the way to the monoclinic phase.", "In PBEsol, the polar phase distorted past our own limits for counting it as that phase, or changed its variant. It ended 0.35 Å rms from the pure polar phase, with 8 atoms over 0.7 Å from its sites, and 42% of the way to the monoclinic phase.", "In LDA the band with the layers changing roles settled on another way than in r²SCAN+rVV10, so its top (9.2 meV per formula unit) isn't counted as this route's barrier.", "The structure found as the free path's top lies no higher than an end of its path in HSE06 (-0.2 meV per formula unit), so it's no top there, and isn't given as a barrier."]}, "run_times": ["tighter r²SCAN+rVV10 relaxations of the phases in our DFT code, 6 runs (96 atoms): 46 to 178 s each on 8 vCPUs (AMD EPYC, Intel Xeon).", "one route's r²SCAN+rVV10 relaxations and elastic bands in our DFT code, with starts and steps from PET-MAD, 5 runs (96 atoms): 563 to 2,818 s each on 8 vCPUs (AMD EPYC, Intel Xeon).", "a search for paths with PET-MAD, and its r²SCAN+rVV10 saddles in our DFT code, 2 runs (96 atoms): 974 to 1,787 s each on 16 vCPUs (AMD EPYC, Intel Xeon).", "r²SCAN+rVV10 single points in our DFT code, with a search for lower electronic states and Bader charges (96 atoms): 1,088 s on 8 vCPUs (AMD EPYC).", "the phases, bands and saddle relaxed again in r²SCAN, in our DFT code, with steps from PET-MAD (96 atoms): 543 s on 8 vCPUs (Intel Xeon).", "tighter r²SCAN relaxations of the phases in our DFT code (96 atoms): 398 s on 8 vCPUs (Intel Xeon).", "r²SCAN single points in our DFT code, with a search for lower electronic states (96 atoms): 257 s on 8 vCPUs (AMD EPYC).", "the phases, bands and saddle relaxed again in PBEsol, in our DFT code, with steps from PET-MAD (96 atoms): 270 s on 8 vCPUs (AMD EPYC).", "tighter PBEsol relaxations of the phases in our DFT code (96 atoms): 627 s on 8 vCPUs (Intel Xeon).", "PBEsol single points in our DFT code, with a search for lower electronic states (96 atoms): 67 s on 8 vCPUs (AMD EPYC).", "the phases, bands and saddle relaxed again in LDA, in our DFT code, with steps from PET-MAD (96 atoms): 1,368 s on 8 vCPUs (AMD EPYC).", "tighter LDA relaxations of the phases in our DFT code (96 atoms): 277 s on 8 vCPUs (Intel Xeon).", "LDA single points in our DFT code, with a search for lower electronic states (96 atoms): 155 s on 8 vCPUs (Intel Xeon).", "HSE06 single points in our DFT code, with a search for lower electronic states (96 atoms): 6,171 s on 16 vCPUs (Intel Xeon).", "r²SCAN+rVV10 single points in our DFT code, with a search for lower electronic states and Berry phases (96 atoms): 2,563 s on 8 vCPUs (Intel Xeon).", "LDA single points in our DFT code, with a search for lower electronic states and Berry phases (96 atoms): 952 s on 8 vCPUs (Intel Xeon).", "r²SCAN+rVV10 single points in our DFT code, with a search for lower electronic states (96 atoms): 188 s on 8 vCPUs (AMD EPYC).", "HSE06 single points in our DFT code, with a search for lower electronic states (96 atoms): 91 s on one H100."]}